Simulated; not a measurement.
{"formula": "LiGdCl4", "space_group": "I4_1/a", "property": "relaxed structure and formation energy", "method": {"name": "r²SCAN", "program": "dft", "known_error": "On oxides and halides in our tests, it missed measured formation enthalpies by 0.07 eV per atom and volumes by 1% on average. Its competing phases and elements may have used any of our builds. Put on one zero, their energies agreed within 0.13 meV per atom in nine of ten, but about one magnetic run in fifty ended in another state."}, "notes": ["A learned potential took the relaxation's first steps, and DFT finished it. No distortion of lower symmetry was looked for, except any that an order of spins or orbitals brings, so the crystal may be unstable against one.", "The hull is built from a list of measured and predicted phases of these elements, in the same method. Most of those were relaxed by a learned potential and then loosely by DFT, which in a few left the potential's cell as it was.", "The formation energy is relative to bcc Li, ferromagnetic hcp Gd and Cl₂ molecules.", "The gap of a halide in r²SCAN is typically 25 to 35% too narrow, by our tests.", "r²SCAN can choose the wrong magnetic order, or give one to a crystal that really has none."], "caution": "Some of these results are doubtful; see the notes after them.", "values": {"formation_energy_eV_per_atom": -2.424, "energy_above_hull_meV_per_atom": 1, "cohesive_energy_eV_per_atom": 4.22, "band_gap_eV": 3.55, "gap_is_direct": false, "least_direct_gap_eV": 3.59, "density_g_per_cm3": 3.68, "volume_Å3_per_atom": 22.99, "magnetic_order": "ferromagnetic", "kind_of_order_is_decided_in_this_method": false, "net_moment_μB_per_formula_unit": 7.0, "dimensions_of_bonding": 3, "is_polar": false, "nearest_neighbours_Å": {"Li–Cl": 2.38, "Gd–Cl": 2.76}, "neighbours": {"Li": "4 Cl at 2.38 Å [LiCl₄ tetrahedron, angles 101 to 127°]", "Gd": "8 Cl (4 at 2.76 and 4 at 2.87 Å) [GdCl₈ triangular dodecahedron]", "Cl": "1 Li at 2.38 Å and 2 Gd at 2.76 and 2.87 Å"}, "lowest_mixture_of_other_formulas": [{"formula": "GdCl3", "space_group": "P6_3/m", "share_of_atoms": 0.667, "formation_energy_eV_per_atom": -2.603, "structure_is_from": "the Materials Project"}, {"formula": "LiCl", "space_group": "Fm-3m", "share_of_atoms": 0.333, "formation_energy_eV_per_atom": -2.071, "structure_is_from": "the Materials Project"}], "energy_above_that_mixture_meV_per_atom": 1}, "measured": ["Measured at an unlisted temperature: a = 6.463 Å and c = 13.163 Å (Meyer, Zeitschrift für anorganische und allgemeine Chemie 511, 193, 1984; COD 1535276). The relaxed volume is 0.3% larger. In the measured cell, the relaxed fractional coordinates put every atom within 0.01 Å of its measured place.", "Measured: volume 22.91 Å³/atom (diffraction)."], "structure": {"origin_choice": 2, "cell": {"a": 6.465, "c": 13.201}, "sites": [["Li", "4a", 0, 0.25, 0.125], ["Gd", "4b", 0, 0.25, 0.625], ["Cl", "16f", 0.1702, 0.0322, 0.7952]], "relaxed_in": "r²SCAN", "before_relaxation": {"source": "a measured one from the Crystallography Open Database", "space_group": "I4_1/a", "origin_choice": 2, "cell": {"a": 6.463, "c": 13.163}, "sites": [["Li", "4a", 0, 0.25, 0.125], ["Gd", "4b", 0, 0.25, 0.625], ["Cl", "16f", 0.1705, 0.032, 0.7947]]}}, "notes_on_the_results": {"notes": ["The lowest orders that were compared lie within 1 meV per magnetic atom of each other, so in this method the crystal would order only below about 10 K, if at all, unless other pairs of spins couple more strongly.", "Through its 4 Cl, Li shares corners with 8 Gd. Through its 8 Cl, Gd shares edges with 4 Gd, and corners with 8 Li.", "Learned potentials relaxed some other structures of this formula and put them higher, and DFT didn't calculate them, so one may still be lower. The nearest is in space group P-1, and is estimated to lie about 30 meV per atom higher.", "The relaxed crystal is itself among the listed phases, one from the Materials Project, and the Materials Project or the COD lists a sample in its space group.", "The magnetic order is undecided, since the lowest states are too close to rank with confidence.", "The band gap runs from the top of the valence bands at a point near k = (0.17, 0.17, 1) in the majority spin to the bottom of the conduction bands at the zone-boundary point k = (0.5, 0, 0.5) in the other. The least direct gap within one spin lies at Γ. Here k is in the reciprocal axes of the conventional cell."]}, "run_times": {"relaxation_and_ground_state": ["r²SCAN single point, 7 runs (spin-polarised): from 11 s (12 atoms, 32 k-points) to 19 s (12 atoms, 4×4×4 k-mesh, light settings) on 4 vCPUs (AMD EPYC), summing to 1.8 min.", "r²SCAN single point, 4 runs (24 atoms, spin-polarised): from 7 s (16 k-points, light settings) to 20 s (64 k-points) on 16 vCPUs (AMD EPYC), summing to 47 s.", "r²SCAN relaxation (12 atoms, 32 k-points, spin-polarised, 5 steps): 10 s on 16 vCPUs (AMD EPYC).", "r²SCAN single point with band energies, 2 runs (12 atoms, 128 k-points, spin-polarised): 9 s (bands at 32 k-points) and 16 s (bands at 51 k-points) on 16 vCPUs (AMD EPYC).", "Together these used 29 vCPU-minutes."]}}